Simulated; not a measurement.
{"formula": "Mg15Mn", "space_group": "P-6m2", "property": "relaxed structure and formation energy", "method": {"name": "r²SCAN", "program": "dft", "known_error": "On magnetic metals in our tests, it missed measured formation enthalpies by 0.08 eV per atom and volumes by 2% on average. Its competing phases and elements may have used any of our builds. Put on one zero, their energies agreed within 0.13 meV per atom in nine of ten, but about one magnetic run in fifty ended in another state."}, "notes": ["A learned potential took the relaxation's first steps, and DFT finished it. No distortion of lower symmetry was looked for, except any that an order of spins or orbitals brings, so the crystal may be unstable against one.", "The hull is built from a list of measured and predicted phases of these elements, in the same method. Most of those were relaxed by a learned potential and then loosely by DFT, which in a few left the potential's cell as it was.", "In our tests the cohesive energies of 22 transition metals missed by 0.4 eV per atom on average, and a compound carries its elements' errors in proportion.", "The states at the Fermi level are averaged over about 0.1 eV.", "A label such as Mg1 counts that element's sites, in the structure's order.", "The formation energy is relative to hcp Mg and antiferromagnetic δ-Mn (lower in r²SCAN than its usual form).", "Our list of phases has no other structure of this formula, so none was compared.", "The relaxed crystal is itself among the listed phases, one from the Materials Project.", "r²SCAN can give a metal moments that are too large, or that the real one lacks, and can choose the wrong order."], "structure": {"cell": {"a": 6.319, "c": 10.179}, "sites": [["Mg", "1a", 0, 0, 0], ["Mg", "2h", "1/3", "2/3", 0.2489], ["Mg", "3j", 0.5007, 0.4993, 0], ["Mg", "3k", 0.4997, 0.5003, 0.5], ["Mg", "6n", 0.8358, 0.1642, 0.2555], ["Mn", "1b", 0, 0, 0.5]], "relaxed_in": "r²SCAN", "before_relaxation": {"source": "a calculated one from the Alexandria database", "space_group": "P-6m2", "cell": {"a": 6.311, "c": 10.252}, "sites": [["Mg", "1a", 0, 0, 0], ["Mg", "2h", "1/3", "2/3", 0.2496], ["Mg", "3j", 0.5012, 0.4988, 0], ["Mg", "3k", 0.4992, 0.5008, 0.5], ["Mg", "6n", 0.8369, 0.1631, 0.2593], ["Mn", "1b", 0, 0, 0.5]]}}, "values": {"formation_energy_eV_per_atom": 0.021, "energy_above_hull_meV_per_atom": 22, "cohesive_energy_eV_per_atom": 1.78, "band_gap_eV": 0.0, "states_at_fermi_level_per_eV_per_atom": 0.38, "unenhanced_sommerfeld_coefficient_mJ_per_K2_per_mol_of_atoms": 0.89, "density_g_per_cm3": 1.98, "volume_Å3_per_atom": 22.0, "magnetic_order": "ferromagnetic", "kind_of_order_is_decided_in_this_method": true, "net_moment_μB_per_formula_unit": 4.05, "dimensions_of_bonding": 3, "is_polar": false, "nearest_neighbours_Å": {"Mg–Mn": 3.07, "Mg–Mg": 3.1}, "neighbours": {"Mg1": "12 Mg at 3.16 Å [anticuboctahedron]", "Mg2": "12 Mg (3 at 3.13, 3 at 3.14 and 6 at 3.16 Å) [anticuboctahedron]", "Mg3": "12 Mg at 3.13 to 3.18 Å [anticuboctahedron]", "Mg4": "10 Mg at 3.10 to 3.17 Å and 2 Mn at 3.16 Å [anticuboctahedron]", "Mg5": "1 Mn at 3.07 Å and 11 Mg at 3.10 to 3.21 Å [anticuboctahedron]", "Mn": "12 Mg (6 at 3.07 and 6 at 3.16 Å) [anticuboctahedron]"}, "lowest_mixture_of_other_formulas": [{"formula": "Mg", "share_of_atoms": 0.875}, {"formula": "MgMn", "space_group": "Fd-3m", "share_of_atoms": 0.125, "formation_energy_eV_per_atom": -0.008, "structure_is_by_analogy": true}], "energy_above_that_mixture_meV_per_atom": 22}, "run_times": {"relaxation_and_ground_state": ["The learned potential PET-OMat, first guess at the structure, which DFT may not use (16 atoms): 10 s on 4 vCPUs (AMD EPYC).", "r²SCAN single point, 2 runs (16 atoms, spin-polarised): 24 s (48 k-points) and 34 s (144 k-points, light settings) on 4 vCPUs (AMD EPYC).", "r²SCAN single point, 8 runs (spin-polarised): from 15 s (32 atoms, 72 k-points, light settings) to 2.7 min (64 atoms, 242 k-points) on 16 vCPUs (AMD EPYC), summing to 7.4 min.", "r²SCAN relaxation, 5 runs (spin-polarised): from 24 s (16 atoms, 144 k-points, 5 steps) to 3.8 min (32 atoms, 320 k-points, 4 steps) on 16 vCPUs (AMD EPYC), summing to 9.2 min.", "r²SCAN single point with band energies (16 atoms, 968 k-points, bands at 88 k-points, spin-polarised): 63 s on 16 vCPUs (AMD EPYC).", "Together these used 4.8 vCPU-hours."]}}